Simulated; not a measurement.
{"formula": "Ba3Al(BO3)3", "space_group": "R-3", "property": "lattice thermal conductivity", "of": {"temperature_K": 600}, "method": {"name": "the phonons' Boltzmann equation with three-phonon, four-phonon and isotope scattering, and wave-like tunnelling between branches, on forces from r²SCAN", "program": "The DFT code, phono3py 4.13 and FourPhonon 1.3, with our own scripts for the force constants", "known_error": "In our test of r²SCAN near 300 K on 7 crystals with such strongly damped phonons, it was typically a factor of 1.4 from the measured value, and mostly too low."}, "notes": ["The crystal is taken as perfectly ordered, and any mixing of its elements on one kind of site, as in a solid solution, would usually lower the conductivity, and greatly if their masses differ widely.", "The conductivity is a mean over directions, for the perfect lattice as it is at 0 K, whether or not that survives to this temperature.", "The force constants were fitted to the forces in 48 randomly displaced supercells, with Born charges found by perturbation theory with r²SCAN.", "The strongest bonds set the cubic forces' share, which says little of a loosely held atom.", "The carriers' medians are weighted by the heat that each mode carries, and that of the free path needn't be the product of the other two. These medians follow whichever modes still carry the heat, so more scattering can raise them.", "Branches are counted from the lowest at each wavevector.", "The phonons' mesh has 135 wavevectors, and a listed mode's share of the heat is that of all its equivalent wavevectors together. The modes nearest Γ also stand for the longer waves that the mesh misses, so their shares, and those of the lowest frequencies, depend on the mesh.", "Tunnelling between branches is in the conductivity, and is left out of the shares of the heat and of the medians.", "Wavevectors q are in the reciprocal axes of the conventional cell.", "The remaining notes are on the crystal's structure and ground state.", "The gap in r²SCAN is typically 20 to 30% too narrow, by our tests."], "caution": "Some of these results are doubtful; see the notes after them.", "structure": {"cell": {"a": 12.593, "c": 9.005}, "sites": [["Ba", "18f", 0.0377, 0.4717, 0.3012], ["Al", "3a", 0, 0, 0], ["Al", "3b", 0, 0, 0.5], ["B", "18f", 0.051, 0.173, 0.2333], ["O", "18f", 0.0153, 0.2562, 0.1935], ["O", "18f", 0.0268, 0.8914, 0.1315], ["O", "18f", 0.044, 0.1422, 0.3821]], "relaxed_in": "r²SCAN", "starting_structure": "a guess, made by putting other elements into another crystal's structure, and relaxing or resizing it with learned potentials"}, "values": {"conductivity_W_per_m_K": 1.8, "conductivity_by_axis_W_per_m_K": {"a": 1.6, "b": 1.6, "c": 2.2}, "isotopically_pure_conductivity_W_per_m_K": 1.8, "conductivity_in_100_nm_grains_W_per_m_K": 1.5, "conductivity_by_axis_within_one_100_nm_grain_W_per_m_K": {"a": 1.3, "b": 1.3, "c": 1.9}, "frequency_below_which_heat_is_carried_in_100_nm_grains_cm-1": {"50%": 54, "90%": 196}, "percent_of_heat_by_the_lowest_three_branches_in_100_nm_grains": 74, "lattice_thermal_diffusivity_mm2_per_s": 0.64, "isochoric_heat_capacity_MJ_per_m3_K": 2.78, "heat_carriers": {"median_free_path_nm": 21, "median_speed_km_per_s": 2.8, "median_lifetime_ps": 6.0, "percent_of_heat_capacity_that_carries_half_the_heat": 0.43}, "frequency_below_which_heat_is_carried_cm-1": {"50%": 54, "90%": 178}, "percent_of_heat_by_frequency_cm-1": {"0 to 50": 44, "50 to 100": 40, "100 to 150": 4, "150 to 200": 4, "200 to 250": 2, "250 to 300": 1, "over 300": 5}, "percent_of_heat_by_branch": {"1": 26, "2": 25, "3": 29, "4": 1, "5": 1, "6": 1, "7 to 96": 18}, "modes_that_carry_the_most_heat": [{"branch": 3, "at": "q = (1/3, 0, 0)", "equivalent_wavevectors": 6, "frequency_cm-1": 54, "speed_km_per_s": 4.8, "lifetime_ps": 8.0, "percent_of_heat": 12.4}, {"branch": 3, "at": "q = (0, 0, 1/5)", "equivalent_wavevectors": 2, "frequency_cm-1": 47, "speed_km_per_s": 5.7, "lifetime_ps": 14, "percent_of_heat": 7.0}, {"branch": 2, "at": "q = (1/3, 0, 0)", "equivalent_wavevectors": 6, "frequency_cm-1": 34, "speed_km_per_s": 3.2, "lifetime_ps": 8.2, "percent_of_heat": 5.8}, {"branch": 1, "at": "q = (1/3, 0, 0)", "equivalent_wavevectors": 6, "frequency_cm-1": 27, "speed_km_per_s": 2.7, "lifetime_ps": 12, "percent_of_heat": 5.8}, {"branch": 3, "at": "q = (1/3, 0, 1/5)", "equivalent_wavevectors": 6, "frequency_cm-1": 68, "speed_km_per_s": 4.2, "lifetime_ps": 5.2, "percent_of_heat": 4.8}, {"branch": 1, "at": "q = (0, 1/3, 1/5)", "equivalent_wavevectors": 6, "frequency_cm-1": 37, "speed_km_per_s": 3.0, "lifetime_ps": 9.9, "percent_of_heat": 4.7}, {"branch": 2, "at": "q = (0, 1/3, 1/5)", "equivalent_wavevectors": 6, "frequency_cm-1": 40, "speed_km_per_s": 2.8, "lifetime_ps": 11, "percent_of_heat": 4.4}, {"branch": 3, "at": "q = (0, 1/3, 1/5)", "equivalent_wavevectors": 6, "frequency_cm-1": 67, "speed_km_per_s": 4.2, "lifetime_ps": 3.9, "percent_of_heat": 3.7}], "heat_capacity_weighted_anharmonic_linewidth_percent_of_frequency": 4.2, "cubic_forces_at_classical_thermal_displacements_percent_of_harmonic": 19, "four_phonon_percent_of_heat_carrying_phonons_scattering": 9, "tunnelling_percent_of_conductivity": 26}, "ground_state": {"method": "r²SCAN", "program": "dft", "energy_above_hull_meV_per_atom": 2, "magnetic_order": "none"}, "notes_on_the_results": {"notes": ["The conductivity would be 8% higher without four-phonon scattering, and unchanged in the relaxation-time approximation.", "Our own correction for the longest sound waves, which phono3py's mesh samples poorly, gives 17% of the conductivity.", "The grains' walls are taken to scatter every phonon. The conductivity in grains includes 0.45 W/(m K) of tunnelling, which was calculated again with the walls' scattering added to the modes' widths. The values by axis within one grain include tunnelling.", "Tunnelling isn't calculated again for the mean values without four-phonon scattering and with one isotope of each element, but is held at 0.46 W/(m K).", "By the fitted force constants, the lowest optical mode at Γ is 86 cm⁻¹, moving the atoms mostly perpendicular to c, with 98% of its kinetic energy on Ba; and the lowest mode of the waves that double the cell, at q = (1/2, 0, 1/2), is 55 cm⁻¹, with 82% of its kinetic energy on Ba and 13% on O. A mode can be low because its atoms are heavy, so these shares needn't show which atom is held most loosely.", "At 600 K its phonons are strongly damped. Heat then also shifts their frequencies, which is left out, and can change the value by a third or more.", "A separate calculation of its harmonic spectrum, by frozen waves, found no imaginary mode at its own wavevectors."]}, "run_times": {"this_property": ["Drawing of randomly displaced supercells: 3 s on 4 vCPUs (AMD EPYC).", "r²SCAN single point, 50 runs: from 8 s (128 atoms, 2 k-points) to 48 s (160 atoms, 2×2×2 k-mesh) on 16 vCPUs (AMD EPYC), summing to 14 min.", "r²SCAN single point, 2 runs (96 atoms, 2 k-points): 20 to 21 s each on 4 vCPUs (AMD EPYC).", "r²SCAN DFPT permittivity and Born charges with their ground state (32 atoms, 3×3×3 k-mesh, further k-points of its own for the field's response): 15 s on 16 vCPUs (AMD EPYC).", "phono3py and FourPhonon, phonon Boltzmann transport with three-phonon scattering and randomly sampled four-phonon processes, after a fit of force constants to given forces (32 atoms, 135 three-phonon q-points): 7.0 min on 16 vCPUs (AMD EPYC).", "Together these used 5.6 vCPU-hours."]}}